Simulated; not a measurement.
{"material": "amorphous Sb₃₄Te₆₆", "family": "infrared chalcogenide glasses", "design": {"base": "Te", "second": "Sb", "second_percent": 34, "third": null, "third_percent": 0, "fourth": null, "fourth_percent": 0}, "nominal_atomic_percent": {"Sb": 34.0, "Te": 66.0}, "method": "One cell of this glass, which learned potentials quenched from the melt and DFT then relaxed. One cell's values scatter about the glass's. The melts were cooled under a load, which was chosen to bring six trial glasses near their measured densities. So fast a quench leaves more disorder than a real glass has, and the composition may really crystallise or unmix. VASP then calculated the cells in r²SCAN+rVV10 at one k-point, without spin. A cell counts as relaxed if no force is over 0.15 eV/Å. A learned potential proposes how the ions follow a strain or a field, and directions in which it slides are pinned. That can leave one cell's modulus a fifth too high. The moduli are Voigt's averages, an upper bound. Neighbours are counted within 0.4 Å of the sum of their covalent radii but not across four-membered rings, and their means are over the atoms. The mean bond length averages each kind of bond's median. The formation energy is from the elements' crystals and molecules, whose runs had their own cutoff and k-meshes, with no correction. The electrons' responses are plain r²SCAN's. The spectrum is of independent electrons on a finer mesh, with the empty bands raised by HSE06's shift. Tauc's line is fitted where α is 100,000 to 400,000 per cm. The index is at 1550 nm, from that spectrum alone. The index leaves out the defects' absorption, below the Tauc gap or under 0.25 eV in r²SCAN. A nearly gapless cell's index can be a fifth from the others'.", "check_against_measurements": {"summary": "Against measurements on chalcogenide films and glasses, this method's mean error, and its root-mean-square error in a change, were: density 3% low and 4% (32 cases, and 1 with no value); Young's modulus 14% low and 20% (32 cases); index 7% high and 11% (18 cases); dielectric constant κ 4% high and 24% (8 cases, and 2 with no value); Tauc gap 22% low and 29% (27 cases). Over amorphous materials of all sorts, they were 1% high and 2% for 50 bond lengths, and 1% high and 13% for 53 coordination numbers. Between like materials the Tauc gap did no better than predicting no change. There were too few cases to judge dielectric constant κ. No formation energy or thermal conductivity was compared.", "properties": {"density": {"bar": "met", "least_change_taken_as_resolved": "10%"}, "Young's modulus": {"bar": "missed, with an error in a change of 20%, against a bar of 13% and 44% for predicting no change", "least_change_taken_as_resolved": "22%"}, "refractive index": {"bar": "missed, with an error in a change of 11%, against a bar of 3.5% and 22% for predicting no change", "least_change_taken_as_resolved": "13%"}, "mean bond length": {"bar": "missed, with an error in a change of 2.7% among films, against a bar of 2% and 22% for predicting no change", "least_change_taken_as_resolved": "4%"}, "mean coordination number": {"bar": "missed, with an error in a change of 13% (15% among films), against a bar of 10% and 69% for predicting no change", "least_change_taken_as_resolved": "17%"}}, "failed": {"Tauc gap, between like materials": "an error in a change of 29%, against a bar of 9% and 24% for predicting no change"}}, "atoms_in_the_cell": {"Sb": 34, "Te": 66}, "density_g_per_cm3": 5.993, "youngs_modulus_gpa": 23.972, "mean_coordination": 2.62, "mean_bond_length_angstrom": 2.908, "formation_energy_ev_per_atom": 0.012, "bulk_modulus_gpa": 20.922, "shear_modulus_gpa": 9.157, "failures": [], "structure_from_the_learned_potential": {"cubic_cell_side_angstrom": 15.016, "positions_angstrom": {"Sb": [[14.24, 1.445, 7.568], [8.859, 6.247, 11.811], [0.501, 11.821, 12.119], [3.324, 9.432, 9.599], [0.252, 4.65, 13.828], [8.002, 6.224, 1.19], [5.318, 7.741, 13.592], [4.475, 8.742, 2.485], [2.296, 4.464, 9.654], [7.602, 1.52, 11.797], [12.087, 4.959, 1.457], [2.054, 11.962, 5.065], [5.618, 7.532, 9.581], [9.569, 7.204, 7.929], [5.959, 12.606, 11.596], [0.599, 7.841, 11.119], [3.897, 0.464, 1.464], [9.928, 4.633, 4.441], [10.349, 14.546, 3.485], [2.018, 8.001, 6.996], [4.698, 4.703, 1.761], [0.782, 3.271, 2.573], [5.279, 1.685, 8.577], [12.096, 12.455, 0.495], [3.495, 1.486, 12.549], [13.376, 12.626, 7.658], [3.978, 2.069, 5.059], [11.643, 10.29, 12.171], [0.456, 10.414, 2.999], [9.738, 10.599, 5.373], [4.891, 11.331, 8.117], [10.327, 3.094, 8.333], [10.47, 9.38, 1.537], [8.007, 14.057, 0.022]], "Te": [[5.683, 6.642, 4.177], [12.213, 2.897, 3.616], [2.177, 2.294, 7.587], [9.18, 3.623, 1.714], [13.408, 8.842, 5.519], [4.984, 3.55, 10.765], [11.617, 7.428, 3.783], [7.491, 8.756, 11.808], [2.805, 4.659, 4.005], [8.858, 14.036, 12.284], [8.552, 2.432, 5.88], [14.423, 14.396, 9.619], [11.546, 5.296, 6.937], [11.812, 1.252, 11.234], [0.039, 6.396, 8.585], [6.944, 9.107, 7.668], [7.832, 5.211, 9.331], [1.462, 7.938, 3.988], [7.932, 0.749, 8.978], [13.163, 9.654, 0.546], [2.824, 3.072, 0.247], [11.449, 0.947, 6.831], [7.568, 11.106, 3.55], [10.658, 0.197, 0.746], [1.888, 0.621, 3.541], [14.32, 14.299, 5.539], [9.779, 10.903, 10.069], [0.83, 9.624, 13.806], [11.078, 7.299, 10.342], [5.982, 2.035, 2.952], [8.417, 7.412, 4.216], [0.575, 10.744, 7.238], [12.954, 3.346, 9.842], [11.667, 9.571, 7.6], [2.574, 11.122, 1.203], [14.333, 13.974, 1.824], [8.743, 12.828, 6.808], [13.866, 10.375, 10.215], [13.552, 6.443, 12.473], [6.66, 9.164, 0.668], [5.352, 12.653, 14.311], [4.061, 14.474, 10.477], [14.811, 6.032, 1.419], [14.953, 0.393, 14.553], [11.62, 11.974, 3.699], [6.484, 5.103, 13.938], [12.867, 3.174, 14.435], [2.392, 14.07, 14.113], [5.202, 14.471, 6.087], [4.157, 10.072, 5.72], [4.243, 12.74, 2.904], [10.55, 13.363, 8.855], [10.302, 7.12, 14.79], [7.56, 13.885, 3.297], [2.899, 13.632, 7.34], [3.159, 7.032, 0.686], [9.547, 11.181, 14.396], [6.172, 3.823, 6.554], [3.982, 5.918, 7.649], [3.832, 10.596, 12.102], [6.559, 1.495, 14.649], [0.928, 2.236, 11.595], [2.77, 6.183, 12.067], [14.331, 3.724, 5.189], [12.817, 12.874, 12.767], [9.969, 2.908, 12.584]]}}, "structure_relaxed_by_dft": {"cubic_cell_side_angstrom": 15.154, "positions_angstrom": {"Sb": [[14.36, 1.423, 7.698], [9.048, 6.328, 11.933], [0.407, 12.109, 12.267], [3.43, 9.601, 9.401], [0.138, 4.893, 13.968], [8.099, 6.204, 1.245], [5.486, 7.849, 13.682], [4.537, 8.832, 2.388], [2.416, 4.534, 9.68], [7.616, 1.365, 12.032], [12.105, 4.924, 1.507], [2.462, 12.301, 4.709], [5.518, 7.551, 9.629], [9.762, 7.116, 8.048], [5.819, 12.768, 11.453], [0.789, 8.014, 11.003], [3.83, 0.376, 1.511], [10.004, 4.387, 4.476], [10.391, 14.82, 3.654], [1.977, 8.356, 6.881], [4.602, 4.764, 1.544], [0.745, 3.309, 2.575], [5.158, 1.648, 8.665], [12.138, 12.612, 0.705], [3.476, 1.464, 12.59], [13.638, 12.717, 8.056], [4.019, 2.095, 5.06], [11.752, 10.401, 12.332], [0.186, 10.533, 2.999], [9.873, 10.797, 5.501], [5.233, 11.335, 7.928], [10.416, 3.004, 8.558], [10.77, 9.222, 2.033], [7.995, 13.867, 0.161]], "Te": [[5.678, 6.77, 4.099], [12.338, 2.728, 3.641], [2.265, 2.459, 7.301], [9.329, 3.566, 1.599], [13.429, 9.078, 5.489], [4.935, 3.568, 10.84], [11.8, 7.275, 3.978], [7.674, 8.823, 11.928], [2.847, 4.691, 3.92], [8.879, 14.057, 12.583], [8.545, 2.36, 5.94], [14.688, 14.648, 9.898], [11.649, 5.094, 7.037], [11.861, 1.227, 11.563], [0.049, 6.757, 8.57], [7.071, 9.005, 7.758], [8.019, 5.234, 9.491], [1.336, 8.02, 3.959], [7.802, 0.715, 9.298], [13.391, 9.706, 0.92], [2.72, 3.108, 0.139], [11.601, 0.841, 7.049], [7.694, 11.253, 3.712], [10.633, 0.048, 0.837], [1.848, 0.566, 3.619], [14.542, 14.393, 5.815], [9.943, 11.017, 10.2], [0.816, 9.807, 13.93], [11.296, 7.401, 10.417], [6.134, 2.054, 2.714], [8.438, 7.314, 4.194], [0.555, 10.915, 6.89], [12.862, 3.367, 10.09], [11.854, 9.65, 7.743], [2.15, 11.061, 0.927], [14.418, 14.365, 1.892], [8.844, 12.922, 7.075], [14.038, 10.581, 10.361], [13.848, 7.033, 12.729], [6.808, 9.193, 0.667], [5.329, 12.706, 14.206], [3.829, 14.631, 10.432], [14.905, 6.021, 1.478], [15.082, 0.445, 14.686], [11.798, 12.33, 3.979], [6.613, 5.218, 13.954], [12.902, 3.364, 14.433], [2.379, 14.252, 14.239], [5.369, 14.761, 6.263], [4.271, 10.201, 5.522], [4.522, 12.91, 2.69], [10.754, 13.541, 9.01], [10.48, 7.229, 15.125], [7.609, 14.048, 3.509], [3.011, 13.66, 7.209], [3.178, 7.139, 0.585], [9.833, 11.163, 14.727], [6.187, 3.88, 6.592], [4.045, 5.968, 7.647], [3.825, 10.744, 11.965], [6.556, 1.31, 15.144], [0.951, 2.306, 11.685], [2.865, 6.287, 11.953], [14.47, 3.652, 5.185], [12.858, 12.972, 13.031], [9.915, 2.854, 12.784]]}}, "run_times": ["melt and quench on a learned NEP in LAMMPS, and an anneal on PET-MAD-S 1.6, 6 runs (100 atoms): 975 to 1,348 s each on 4 vCPUs (AMD EPYC).", "r²SCAN+rVV10 relaxation in VASP, 6 runs (100 atoms): 691 to 2,427 s each on 16 vCPUs (AMD EPYC, Intel Xeon).", "r²SCAN response to a field in VASP, with no result, 3 runs: 6,711 to 9,526 s each on 16 vCPUs (AMD EPYC, Intel Xeon).", "r²SCAN+rVV10 elastic constants in VASP, 6 runs (100 atoms): 945 to 2,268 s each on 16 vCPUs (AMD EPYC, Intel Xeon).", "HSE06 levels in VASP, 4 runs (100 atoms): 218 to 296 s each on 16 vCPUs (AMD EPYC).", "r²SCAN optical spectrum in VASP, 4 runs (100 atoms): 473 to 1,050 s each on 16 vCPUs (AMD EPYC, Intel Xeon).", "r²SCAN response to a field in VASP (100 atoms): 4,289 s on 16 vCPUs (Intel Xeon)."]}